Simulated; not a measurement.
{"formula": "Sc8AuGa2", "space_group": "C2/m", "property": "electric field gradients and quadrupole couplings", "method": {"name": "r²SCAN", "program": "dft", "known_error": "These runs use the DFT code's usual PAW data, as the ground state did."}, "notes": ["The gradients are for atoms at rest. Vzz is the tensor's principal value of largest size. A coupling is the size of eQVzz/h, for the isotope's tabulated quadrupole moment Q (Stone, IAEA, INDC(NDS)-0833, 2021). A site's number counts its element's sites in the structure's order.", "Spin–orbit coupling is left out, which can move the gradients at and beside Au. In our tests it moved some heavy elements' by next to nothing, and Bi's in Bi₂Se₃ by over half.", "The gradients are those of the magnetic state, whose order, uneven filling of the orbitals or slight distortion can give a site a gradient or an asymmetry that the structure's symmetry forbids. Where it makes a site's atoms differ, the largest is given. An NQR line leaves out the hyperfine field of that order, which would split it."], "caution": "Some of these results are doubtful; see the notes after them.", "values": {"sites": {"Sc1": {"Vzz_1e21_V_per_m2": -1.62, "asymmetry": 0.99, "isotope": "45Sc", "quadrupole_coupling_size_MHz": 8.63, "highest_NQR_line_MHz": 1.66}, "Sc2": {"Vzz_1e21_V_per_m2": -2.22, "asymmetry": 0.07, "isotope": "45Sc", "quadrupole_coupling_size_MHz": 11.8, "highest_NQR_line_MHz": 2.53}, "Sc3": {"Vzz_1e21_V_per_m2": 1.83, "asymmetry": 0.79, "isotope": "45Sc", "quadrupole_coupling_size_MHz": 9.75, "highest_NQR_line_MHz": 1.95}, "Sc4": {"Vzz_1e21_V_per_m2": 1.86, "asymmetry": 0.02, "isotope": "45Sc", "quadrupole_coupling_size_MHz": 9.9, "highest_NQR_line_MHz": 2.12}, "Au": {"Vzz_1e21_V_per_m2": -5.02, "asymmetry": 0.39, "Vzz_axis": "towards a neighbouring Sc", "isotope": "197Au", "quadrupole_coupling_size_MHz": 66.3, "highest_NQR_line_MHz": 34.0}, "Ga": {"Vzz_1e21_V_per_m2": 3.7, "asymmetry": 0.71, "isotope": "69Ga", "quadrupole_coupling_size_MHz": 15.3, "highest_NQR_line_MHz": 8.27}}}, "structure": {"cell": {"a": 17.231, "b": 4.607, "c": 6.292, "beta": 104.27}, "sites": [["Sc", "4i", 0.0933, 0, 0.4681], ["Sc", "4i", 0.16, 0, 0.9784], ["Sc", "4i", 0.2893, 0, 0.6822], ["Sc", "4i", 0.4762, 0, 0.2305], ["Au", "2a", 0, 0, 0], ["Ga", "4i", 0.3161, 0, 0.2613]], "relaxed_in": "r²SCAN", "starting_structure": "a calculated one from the Alexandria database"}, "ground_state": {"method": "r²SCAN", "program": "dft", "energy_above_hull_meV_per_atom": 96, "magnetic_order": "antiferromagnetic"}, "notes_on_the_results": {"notes": ["By Löwdin's projections in the DFT code, Au's d orbitals hold 9.55 electrons, and dxy + dx²−y² − (dxz + dyz)/2 − dz² is −0.02, with z along the axis of Vzz. These counts move charge from anions to cations, so they compare only between sites with like neighbours, and to about 0.03 electron. A positive imbalance makes Vzz more positive, but uneven p orbitals, which aren't counted, often outweigh it.", "The gradient at Au is less sure than the known error says. Those of linear gold(I) were 11 to 38% too small, and those of square-planar gold(III) up to 1.9 mm/s off, most of all where the measured one is near zero.", "At Sc1, Sc2, Sc3, Sc4 and Ga, a coarser mesh of k-points may change the gradient by up to a quarter, or by 0.04 × 10²¹ V/m² where it is small.", "Where the asymmetry is near 1, Vzz's sign and axis say little.", "The remaining notes are on the crystal's structure and ground state.", "DFT often gives a metal weak moments that the real one lacks, so this one's may not be real."]}, "run_times": {"this_property": ["r²SCAN single point with electric field gradients (22 atoms, 384 k-points, spin-polarised): 6.5 min on 16 vCPUs (Intel Xeon).", "r²SCAN single point with electric field gradients on a coarser k-mesh as a check (22 atoms, 192 k-points, spin-polarised): 6.7 min on 16 vCPUs (Intel Xeon).", "r²SCAN single point (22 atoms, 192 k-points, spin-polarised): 4.4 min on 16 vCPUs (AMD EPYC).", "Together these used 4.7 vCPU-hours."]}}